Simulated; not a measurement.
{"formula": "AgZn2GaSe4", "space_group": "Pm", "property": "Bader charges", "method": {"name": "r²SCAN, with Bader's analysis of the density", "program": "our DFT code", "known_error": "In our tests on over 100 crystals, our DFT code's and VASP's mean charges of an element differed by 0.01 e in the median, and by about 0.3 e at most, in perchlorates, where our DFT code's match a calculation with all the electrons."}, "notes": ["Sites are numbered by element in the order of the structure's list, and are given only where an element's atoms differ by 0.05 e or more.", "A Bader charge is not an oxidation state: in a salt it's usually smaller, and in an alloy it also counts how the atoms share the space.", "Our own script averages the atoms' charges, and gives any maximum of the density on a bond between two like atoms of a non-metal or metalloid to those atoms.", "Electrons between the atoms, as in an electride, count as an atom's unless the density has a maximum there.", "The remaining notes are on the crystal's structure and ground state.", "r²SCAN puts Cu's and Ag's filled d levels too high, so such a compound's gap is typically 0.6 to 1.1 eV too narrow, and can close."], "caution": "The crystal's structure or ground state is in some doubt; see the notes after the results.", "values": {"mean_charges_e": {"Ag": 0.32, "Zn": 0.83, "Ga": 1.08, "Se": -0.77}, "charges_of_unlike_sites_e": {"Se1": -0.79, "Se2": -0.75, "Se3": -0.73, "Se4": -0.81}, "mean_basin_volumes_Å3": {"Ag": 22.8, "Zn": 15.0, "Ga": 15.3, "Se": 31.0}}, "structure": {"cell": {"a": 6.748, "b": 4, "c": 7.11, "beta": 89.78}, "sites": [["Ag", "1a", 0, 0, 0], ["Zn", "1a", 0.4991, 0, 0.3402], ["Zn", "1b", 0.0354, 0.5, 0.4972], ["Ga", "1b", 0.4967, 0.5, 0.8173], ["Se", "1a", 0.1427, 0, 0.3367], ["Se", "1a", 0.6165, 0, 0.9944], ["Se", "1b", 0.1497, 0.5, 0.8144], ["Se", "1b", 0.6512, 0.5, 0.4992]], "relaxed_in": "r²SCAN", "starting_structure": "a calculated one from the Materials Project"}, "ground_state": {"method": "r²SCAN", "program": "our DFT code", "energy_above_hull_meV_per_atom": 57, "magnetic_order": "none"}, "notes_on_the_results": {"notes": ["The remaining notes are on the crystal's structure and ground state.", "Another structure of this formula, one from the Materials Project in space group I-42m, lies 48 meV per atom below the crystal."]}, "run_times": {"this_property": ["Our DFT code, r²SCAN single point with Bader charges (8 atoms, 450 k-points): 22 s on 16 vCPUs (AMD EPYC)."]}}